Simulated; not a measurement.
{"formula": "ZnO", "space_group": "P6_3mc", "property": "relaxed structure and ground state", "method": {"name": "vdW-DF3-opt2", "program": "VASP 6.6.1", "in_general": "The crystal is relaxed with density functional theory in VASP, a plane-wave PAW code, using vdW-DF3-opt2, a nonlocal van der Waals functional, with spin. DFT starts from a learned potential's guess (PET-MAD or PET-OMat) where that lies near the starting structure, and from the starting structure too where the guess goes far. A few collinear magnetic orders are tried wherever a moment survives, and the relaxation keeps the starting symmetry unless such an order lowers it. All this is at 0 K, for perfectly ordered crystals, without zero-point energy, spin–orbit coupling or a Hubbard U. VASP gives the energies, forces and stresses, and our own optimiser moves the atoms and the cell, with the stress corrected for the finite cutoff."}, "structure": {"cell": {"a": 3.249, "c": 5.254}, "sites": [["Zn", "2b", "1/3", "2/3", 0], ["O", "2b", "1/3", "2/3", 0.3784]], "relaxed_in": "vdW-DF3-opt2", "starting_structure": "a measured one from the Crystallography Open Database", "before_relaxation": {"space_group": "P6_3mc", "cell": {"a": 3.249, "c": 5.206}, "sites": [["Zn", "2b", "1/3", "2/3", 0], ["O", "2b", "1/3", "2/3", 0.379]]}}, "values": {"volume_Å3_per_atom": 12.0, "density_g_per_cm3": 5.63, "formation_energy_eV_per_atom": -1.578, "band_gap_eV": 0.76, "least_direct_gap_eV": 0.76, "magnetic_order": "none"}, "measured": ["Measured at 298 K: a = 3.249 Å and c = 5.206 Å (Schreyer et al., Journal of Applied Crystallography, 2014; COD 2300450). The relaxed volume is 0.9% larger. In the measured cell, the relaxed fractional coordinates put every atom within 0.01 Å of its measured place."], "notes_on_the_results": {"notes": ["Relaxed ZnO: space group P6_3mc, 4 atoms in the primitive cell, 12.00 Å³ per atom, 5.63 g/cm³", "Neighbours: Zn has 4 O (3 at 1.98 and 1 at 1.99 Å) [ZnO₄ tetrahedron]. O has 4 Zn (3 at 1.98 and 1 at 1.99 Å). The shortest Zn–Zn distance is 3.23 Å.", "Formation energy: −1.578 eV per atom, from hcp Zn (space group P6_3/mmc) and O₂ molecules.", "Magnetism: no moments survive from a start with parallel spins.", "Band gap (vdW-DF3-opt2): 0.76 eV, direct, at Γ."]}, "run_times": {"this_calculation": ["VASP, vdW-DF3-opt2 single point, 3 runs (4 atoms): from 18 s (144 k-points, spin-polarised, light settings) to 20 s (486 k-points) on 16 vCPUs (AMD EPYC), summing to 58 s.", "The learned potential PET-OMat, finite-difference Hessian to precondition DFT's relaxation (4 atoms): 8 s on 4 vCPUs (AMD EPYC).", "VASP, vdW-DF3-opt2 relaxation (4 atoms, 245 k-points, 3 steps): 41 s on 16 vCPUs (AMD EPYC).", "VASP, vdW-DF3-opt2 single point with band energies (4 atoms, 486 k-points, bands at 221 k-points): 36 s on 16 vCPUs (AMD EPYC).", "Together these used 37 vCPU-minutes."]}}